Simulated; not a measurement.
{"formula": "Li2ZnSiO4", "space_group": "Pmn2_1", "property": "Pockels effect", "method": {"name": "r²SCAN perturbation theory for χ⁽²⁾, the Raman tensors, the Born charges and the vibrations at Γ, in a clamped cell at 0 K and at low optical frequency", "program": "The DFT code, with our own scripts for combining those by Veithen, Gonze and Ghosez's formula", "known_error": "In our tests on ten bulk crystals with gaps over 1.5 eV in r²SCAN, a main entry was typically 16% from the measured one and 0.6 to 1.3 times it, but three or four times off against films of AlN and GaN, and other entries were rougher."}, "notes": ["r is in Voigt's notation, with x, y and z along a, b and c. Symmetry gives the entries that aren't listed, and all change sign in the inverted crystal.", "Each largest value is over all polarisations of the light and directions of the field. The field's sense, which isn't given, is the one that makes r positive, and its parts' signs follow that.", "A field E changes the refractive index n by −n³rE/2.", "r²SCAN can make the gap of an oxide of Zn far too narrow and the electrons' response too large, as in our tests it made ZnO's d₃₃ three times what Zu et al. (arXiv:2304.14532) measured.", "The remaining notes are on the crystal's structure and ground state.", "The gap in r²SCAN is typically 20 to 30% too narrow, by our tests."], "values": {"largest_r_pm_per_V": 1.31, "largest_n3r_pm_per_V": 6.44, "largest_n3r_over_the_permittivity_along_the_field_pm_per_V": 0.96, "of_the_largest_r": {"light_polarised": "along c", "field": "along c", "electrons_part_pm_per_V": 0.34, "ions_part_pm_per_V": 0.96, "clamped_permittivity_along_the_field": 6.72, "vibrations_that_give_most": [{"frequency_cm-1": 467, "part_pm_per_V": 0.39, "kinetic_energy": "61% on Li and 37% on O"}, {"frequency_cm-1": 237, "part_pm_per_V": 0.26, "kinetic_energy": "45% on Zn, 28% on O and 21% on Si"}, {"frequency_cm-1": 892, "part_pm_per_V": 0.24, "kinetic_energy": "58% on O and 42% on Si"}]}, "r_pm_per_V": {"r33": -1.31, "r23": 0.82, "r13": 0.68, "r42": 0.51, "r51": 0.3}, "electrons_parts_pm_per_V": {"r33": -0.34, "r23": 0.15, "r13": 0.01, "r42": 0.14, "r51": 0.01}, "ions_parts_pm_per_V": {"r33": -0.96, "r23": 0.67, "r13": 0.67, "r42": 0.37, "r51": 0.29}, "refractive_indices_for_light_polarised": {"along a": 1.719, "along b": 1.652, "along c": 1.702}}, "structure": {"cell": {"a": 6.073, "b": 5.366, "c": 4.938}, "sites": [["Li", "4b", 0.2485, 0.1672, 0], ["Zn", "2a", 0, 0.3391, 0.4978], ["Si", "2a", 0, 0.6723, 0.9934], ["O", "2a", 0, 0.3826, 0.0996], ["O", "2a", 0, 0.6738, 0.6625], ["O", "4b", 0.22, 0.8187, 0.1031]], "relaxed_in": "r²SCAN", "starting_structure": "a calculated one from the Materials Cloud three-dimensional crystals database, as copied in the data set Massive Atomic Diversity"}, "ground_state": {"method": "r²SCAN", "program": "dft", "energy_above_hull_meV_per_atom": 0, "magnetic_order": "none"}, "notes_on_the_results": {"notes": ["The electrons' response keeps r²SCAN's own gap, which is about 4.7 eV on its k-mesh, though a mesh can miss the band edges. The cell is clamped, as above its acoustic resonances, so the part that a piezoelectric strain adds is left out.", "The product n³r is largest for about the same light and field as r.", "The ratio of n³r to the clamped permittivity along the field is largest for about the same light and field as r."]}, "run_times": {"this_property": ["r²SCAN DFPT Raman tensors and χ⁽²⁾ with their ground state (16 atoms, 36 k-points, 80-point k-mesh for the density and further k-points of its own for the field's response): 44 s on 16 vCPUs (AMD EPYC).", "r²SCAN DFPT Γ-point phonons, permittivity and Born charges with their ground state (16 atoms, 72 k-points, further k-points of its own for the field's response): 37 s on 16 vCPUs (AMD EPYC).", "Together these used 22 vCPU-minutes."]}}